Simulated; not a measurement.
{"material": "R-3m PtCoO₂(01-12) on P6₃/mmc PtSn(10-10)", "family": "joints between two conductors", "design": {"substrate": "PtSn", "film": "PtCoO2", "fit": 1}, "method": "One abrupt interface between two stoichiometric slabs in vacuum, at 0 K, with the film strained to the substrate. Indices are on the axes of each space group's standard setting. Each crystal was relaxed beforehand in r²SCAN+rVV10 in VASP. The learned potential PET-MAD ranked its faces and endings, and with D3 chose the arrangement, and but for magnetic metals and some other magnets set the film's thinning and inner displacements and each slab's far face, which DFT holds as they are. r²SCAN+rVV10 in our DFT code (PAW, 480 eV, dipole correction) relaxed up to 6 Å on each side of the interface, and the same atoms of each slab alone, for up to three pairs of endings. The values are those of the pair with the highest work of separation less the cost of its two cuts, which is the potential's less what the bare slabs gain in DFT.", "check_against_measurements": {"summary": "The works were compared with published values for 30 pairs. The 6 pairs of solid elements, whose values rest on estimated surface energies, were 0.27 J/m² off (root mean square), but the 24 of a metal on a carbide, nitride or boride, mostly measured as liquid drops and then raised by 28% (the median by which the solid metals' calculated surface energies exceed their liquids' measured surface tensions), were 1.3 J/m² too high on average, and their differences hardly beat predicting none (1.15 against 1.26 J/m²). The work functions of 41 faces, nearly all of elements, were 0.31 eV off, and 0.11 eV too low on average. Works between other compounds, and the distance, are unchecked. About a fifth of the library was added after this comparison: most of its magnets, ordered alloys and semimetals, every crystal of over 24 atoms, and those with Pr, Nd or a noble gas.", "properties": {"work of separation": {"bar": "missed, with an error in a change of 1.18 J/m², against a bar of 0.45 and 1.44 for predicting no change", "least_change_taken_as_resolved": "1.45 J/m²"}, "contact potential": {"bar": "missed, with an error in a change of 0.41 eV, against a bar of 0.30 and 0.82 for predicting no change", "least_change_taken_as_resolved": "0.45 eV"}}}, "warnings": ["Nothing tests how far the two crystals would react in time, or whether this interface could be grown. Other faces, endings or oxygen contents can give very different values."], "substrate": {"formula": "PtSn", "space_group": "P6_3/mmc", "lattice_lengths_A": [4.128, 4.128, 5.466], "face": "(10-10)", "cells_in_the_ending": 1, "outer_planes_before_relaxing": "Sn, Pt₂ at 1.2 Å, Sn at 2.4 Å", "on_the_relaxed_bare_face": "each element's outermost atom lies at a depth of 0.0 Å for Sn and 1.2 Å for Pt", "bare_work_function_eV": 4.54}, "film": {"formula": "PtCoO2", "space_group": "R-3m", "lattice_lengths_A": [2.815, 2.815, 17.819], "face": "(01-12)", "cells_in_the_ending": 1, "outer_planes_before_relaxing": "O, PtCo at 0.5 Å, O at 1.1 Å, O at 2.4 Å", "on_the_relaxed_bare_face": "each element's outermost atom lies at a depth of 0.0 Å for O, 0.5 Å for Co and 0.6 Å for Pt", "note": "The lattice lengths are the unstrained crystal's, and the bare levels the strained film's.", "bare_work_function_eV": 5.09}, "fit": "4 cells of PtCoO₂(01-12) on 3 of PtSn(10-10), with [2-1-10] along [0001], in 67.7 Å² and 128 atoms; the film is strained by +0.5% and −2.9% in the plane and +1.0% along its normal", "values": {"work_of_separation_J_per_m2": 1.46, "shortest_distance_across_A": 2.22, "contact_potential_eV": 0.55}, "standard_errors": {}, "definitions": {"work_of_separation_J_per_m2": "The energy to part the interface into two relaxed slabs, with the film still strained.", "shortest_distance_across_A": "The shortest distance between an atom of the substrate and one of the film.", "contact_potential_eV": "The film's work function less the substrate's, on the bare faces that join."}, "search": ["the learned potential PET-MAD, with D3's dispersion, relaxed 32 placings, and has a work of separation of 1.53 J/m² for this one", "PtSn ends, before relaxing and in one cell of its face, in Sn, Pt₂ at 1.2 Å, Sn at 2.4 Å", "PtCoO₂ ends, before relaxing and in one cell of its face, in O, PtCo at 0.5 Å, O at 1.1 Å, O at 2.4 Å"], "other_endings": [], "bonding": "shortest distance across 2.22 Å (O–Sn, the film's atom first); contacts within 1.17 times their covalent radii and 0.7 Å of both atoms' shortest: O–Sn 3.0 per nm² at 2.22 Å, Co–Sn 3.0 per nm² at 2.44–2.76 Å, Pt–Sn 3.0 per nm² at 2.69 Å", "structure": {"cell_A": [[0.0, 5.466, 0.0], [-12.384, 0.0, 0.0], [0.0, 0.0, 38.4]], "symbols": "Sn Pt Pt Sn Sn Pt Pt Sn Sn Pt Pt Sn Sn Pt Pt Sn Sn Pt Pt Sn Sn Pt Pt Sn Sn Pt Pt Sn Sn Pt Pt Sn Sn Pt Pt Sn Sn Pt Pt Sn Sn Pt Pt Sn Sn Pt Pt Sn O Co Pt O O Co Pt O O Co Pt O O Co Pt O O Co Pt O O Co Pt O O Co Pt O O Co Pt O O Co Pt O O Co Pt O O Co Pt O O Co Pt O O Co Pt O O Co Pt O O Co Pt O O Co Pt O O Co Pt O O Co Pt O O Co Pt O O Co Pt O", "substrate_atoms": 48, "positions_from_the_learned_potential_A": [[-8.26, 1.37, 6.79], [-6.2, 5.45, 7.85], [-6.2, 2.76, 7.84], [-4.13, 4.1, 8.98], [-6.19, 1.37, 10.18], [-8.26, 5.47, 11.36], [-8.26, 2.73, 11.36], [-6.19, 4.1, 12.53], [-8.26, 1.37, 13.73], [-6.22, 5.46, 14.9], [-6.22, 2.73, 14.9], [-4.13, 4.1, 15.98], [-6.25, 1.37, 17.27], [-8.25, 0.04, 18.57], [-8.25, 2.69, 18.57], [-6.16, 4.1, 19.33], [-4.13, 1.37, 6.79], [-2.07, 5.45, 7.85], [-2.07, 2.76, 7.84], [-0.0, 4.1, 8.98], [-2.06, 1.37, 10.18], [-4.13, 5.47, 11.36], [-4.13, 2.73, 11.36], [-2.06, 4.1, 12.53], [-4.13, 1.37, 13.73], [-2.05, 5.46, 14.88], [-2.05, 2.73, 14.89], [-12.38, 4.1, 16.08], [-2.03, 1.37, 17.23], [-4.12, 0.02, 18.25], [-4.12, 2.72, 18.25], [-2.12, 4.1, 19.46], [-0.0, 1.37, 6.79], [-10.32, 5.45, 7.85], [-10.32, 2.76, 7.84], [-8.26, 4.1, 8.98], [-10.32, 1.37, 10.18], [-0.0, 5.47, 11.36], [-0.0, 2.73, 11.36], [-10.32, 4.1, 12.53], [-12.38, 1.37, 13.73], [-10.31, 5.46, 14.93], [-10.31, 2.73, 14.93], [-8.26, 4.1, 16.18], [-10.32, 1.37, 17.31], [-0.04, 0.02, 18.45], [-0.05, 2.71, 18.45], [-10.33, 4.1, 19.34], [-9.4, 5.46, 31.61], [-8.3, 4.09, 31.08], [-11.28, 5.47, 31.04], [-7.05, 5.46, 30.61], [-8.7, 4.1, 29.28], [-7.53, 5.46, 28.76], [-10.63, 4.1, 28.71], [-6.37, 4.1, 28.2], [-8.04, 5.46, 26.92], [-6.88, 4.1, 26.38], [-9.97, 5.47, 26.38], [-5.71, 0.0, 25.85], [-7.38, 4.1, 24.56], [-6.21, 5.46, 24.02], [-9.3, 4.1, 24.02], [-11.23, 4.1, 23.49], [-6.69, 5.46, 22.17], [-11.75, 4.1, 21.69], [-8.62, 0.0, 21.63], [-10.56, 5.42, 21.08], [-3.2, 5.46, 31.61], [-2.11, 4.09, 31.08], [-5.08, 5.47, 31.04], [-0.85, 5.46, 30.61], [-2.51, 4.1, 29.28], [-1.34, 5.46, 28.76], [-4.44, 4.1, 28.71], [-0.18, 4.1, 28.2], [-1.85, 5.46, 26.92], [-0.69, 4.1, 26.38], [-3.78, 5.47, 26.38], [-11.9, 0.0, 25.84], [-1.17, 4.1, 24.56], [-0.01, 0.01, 24.0], [-3.12, 4.1, 24.09], [-5.03, 4.1, 23.56], [-0.52, 0.02, 22.17], [-5.49, 4.1, 21.68], [-2.48, 0.02, 21.72], [-4.38, 0.02, 21.16], [-9.4, 2.73, 31.61], [-8.3, 1.36, 31.08], [-11.28, 2.73, 31.04], [-7.05, 2.73, 30.61], [-8.7, 1.36, 29.28], [-7.53, 2.73, 28.76], [-10.63, 1.36, 28.71], [-6.37, 1.36, 28.2], [-8.04, 2.73, 26.92], [-6.88, 1.37, 26.38], [-9.97, 2.73, 26.38], [-5.71, 2.73, 25.85], [-7.39, 1.37, 24.56], [-6.21, 2.73, 24.02], [-9.31, 1.37, 24.01], [-11.23, 1.37, 23.42], [-6.69, 2.73, 22.17], [-11.73, 1.36, 21.55], [-8.62, 2.72, 21.63], [-10.56, 2.77, 21.07], [-3.2, 2.73, 31.61], [-2.11, 1.36, 31.08], [-5.08, 2.73, 31.04], [-0.85, 2.73, 30.61], [-2.51, 1.36, 29.28], [-1.34, 2.73, 28.76], [-4.44, 1.36, 28.71], [-0.18, 1.36, 28.2], [-1.85, 2.73, 26.92], [-0.69, 1.37, 26.38], [-3.78, 2.73, 26.38], [-11.9, 2.73, 25.84], [-1.18, 1.37, 24.56], [-0.01, 2.72, 24.0], [-3.12, 1.37, 24.05], [-5.04, 1.37, 23.51], [-0.52, 2.71, 22.17], [-5.47, 1.36, 21.7], [-2.48, 2.71, 21.72], [-4.38, 2.71, 21.16]], "relaxed_positions_A": [[-8.26, 1.37, 6.79], [-6.2, 5.45, 7.85], [-6.2, 2.76, 7.84], [-4.13, 4.1, 8.98], [-6.19, 1.37, 10.18], [-8.26, 5.47, 11.36], [-8.26, 2.73, 11.36], [-6.19, 4.1, 12.53], [-8.26, 1.37, 13.73], [-6.22, 5.47, 14.9], [-6.22, 2.73, 14.9], [-4.13, 4.1, 15.95], [-6.22, 1.37, 17.3], [-8.25, 0.03, 18.46], [-8.25, 2.7, 18.46], [-6.16, 4.1, 19.32], [-4.13, 1.37, 6.79], [-2.07, 5.45, 7.85], [-2.07, 2.76, 7.84], [-0.0, 4.1, 8.98], [-2.06, 1.37, 10.18], [-4.13, 5.47, 11.36], [-4.13, 2.73, 11.36], [-2.06, 4.1, 12.53], [-4.13, 1.37, 13.73], [-2.03, 5.47, 14.9], [-2.03, 2.73, 14.9], [-12.38, 4.1, 16.12], [-2.01, 1.37, 17.29], [-4.11, 0.01, 18.22], [-4.11, 2.73, 18.22], [-2.13, 4.1, 19.47], [-0.0, 1.37, 6.79], [-10.32, 5.45, 7.85], [-10.32, 2.76, 7.84], [-8.26, 4.1, 8.98], [-10.32, 1.37, 10.18], [-0.0, 5.47, 11.36], [-0.0, 2.73, 11.36], [-10.32, 4.1, 12.53], [-12.38, 1.37, 13.73], [-10.33, 5.47, 14.95], [-10.33, 2.73, 14.95], [-8.26, 4.1, 16.11], [-10.35, 1.37, 17.35], [-0.03, 0.01, 18.49], [-0.03, 2.72, 18.49], [-10.3, 4.1, 19.37], [-9.4, 5.46, 31.67], [-8.31, 4.09, 31.14], [-11.28, 5.47, 31.1], [-7.05, 5.46, 30.66], [-8.7, 4.1, 29.33], [-7.53, 5.46, 28.81], [-10.64, 4.1, 28.76], [-6.38, 4.1, 28.25], [-8.05, 5.46, 26.98], [-6.88, 4.1, 26.44], [-9.98, 5.47, 26.44], [-5.71, 0.0, 25.9], [-7.39, 4.1, 24.61], [-6.21, 5.46, 24.07], [-9.31, 4.1, 24.07], [-11.23, 4.1, 23.53], [-6.69, 5.46, 22.24], [-11.74, 4.1, 21.71], [-8.62, 0.01, 21.71], [-10.55, 5.43, 21.13], [-3.21, 5.46, 31.67], [-2.11, 4.09, 31.14], [-5.09, 5.47, 31.1], [-0.86, 5.46, 30.66], [-2.51, 4.1, 29.33], [-1.34, 5.46, 28.81], [-4.44, 4.1, 28.76], [-0.18, 4.1, 28.25], [-1.86, 5.46, 26.98], [-0.69, 4.1, 26.44], [-3.79, 5.47, 26.44], [-11.9, -0.0, 25.89], [-1.18, 4.1, 24.61], [-0.01, 0.01, 24.04], [-3.12, 4.1, 24.13], [-5.03, 4.1, 23.6], [-0.52, 0.02, 22.21], [-5.51, 4.1, 21.67], [-2.49, 0.01, 21.75], [-4.38, 0.03, 21.19], [-9.4, 2.73, 31.67], [-8.31, 1.36, 31.14], [-11.28, 2.73, 31.1], [-7.05, 2.73, 30.66], [-8.7, 1.36, 29.33], [-7.53, 2.73, 28.81], [-10.64, 1.36, 28.76], [-6.38, 1.36, 28.25], [-8.05, 2.73, 26.98], [-6.88, 1.37, 26.44], [-9.98, 2.73, 26.44], [-5.71, 2.73, 25.9], [-7.39, 1.37, 24.61], [-6.21, 2.74, 24.07], [-9.32, 1.37, 24.07], [-11.22, 1.37, 23.49], [-6.69, 2.73, 22.24], [-11.74, 1.37, 21.57], [-8.62, 2.72, 21.71], [-10.55, 2.77, 21.13], [-3.21, 2.73, 31.67], [-2.11, 1.36, 31.14], [-5.09, 2.73, 31.1], [-0.86, 2.73, 30.66], [-2.51, 1.36, 29.33], [-1.34, 2.73, 28.81], [-4.44, 1.36, 28.76], [-0.18, 1.36, 28.25], [-1.86, 2.73, 26.98], [-0.69, 1.37, 26.44], [-3.79, 2.73, 26.44], [-11.9, 2.73, 25.89], [-1.18, 1.37, 24.6], [-0.01, 2.72, 24.04], [-3.11, 1.37, 24.08], [-5.04, 1.37, 23.55], [-0.52, 2.71, 22.21], [-5.47, 1.37, 21.75], [-2.49, 2.72, 21.75], [-4.38, 2.7, 21.19]], "largest_force_eV_per_A": 0.05}, "run_times": ["structure search with the learned potential PET-MAD and D3 (128 atoms): 294 s on 16 vCPUs (AMD EPYC).", "r²SCAN+rVV10 relaxation of a slab in our DFT code, 3 runs (48 to 128 atoms): 158 to 633 s each on 16 vCPUs (Intel Xeon).", "r²SCAN+rVV10 single point of a slab in our DFT code, 3 runs (48 to 128 atoms): 87 to 578 s each on 16 vCPUs (Intel Xeon)."]}